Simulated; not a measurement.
{"formula": "Li2Mn(SO4)2·2H2O", "space_group": "P2_1/c", "property": "altermagnetism and spin splitting", "method": {"name": "r²SCAN+U+rVV10 (U = 1.7 eV on Mn)", "program": "dft", "known_error": "Its classing of a given order agreed with a second analysis for all 137 antiferromagnets in our tests, so it is as sure as the calculated order and structure."}, "notes": ["In the calculated order, spins are parallel out to 5.32 Å, and opposed in all of the Mn–Mn pairs at 5.47 Å and in half at 7.09 Å. The real crystal's pattern can be another.", "The remaining notes are on the crystal's structure and ground state.", "In our tests on oxides of divalent Mn or Ni, the gap in r²SCAN with a U was mostly too narrow, by up to 1.8 eV.", "r²SCAN+U+rVV10 can choose the wrong magnetic order, or give one to a crystal that really has none."], "structure": {"cell": {"a": 5.316, "b": 13.074, "c": 5.467, "beta": 97.61}, "sites": [["Li", "4e", 0.3449, 0.1157, 0.6799], ["Mn", "2a", 0, 0, 0], ["H", "4e", 0.1193, 0.2029, 0.9928], ["H", "4e", 0.3529, 0.1518, 0.1497], ["S", "4e", 0.2311, 0.6153, 0.0194], ["O", "4e", -0.0094, 0.672, 0.9958], ["O", "4e", 0.2236, 0.1407, 0.0044], ["O", "4e", 0.2237, 0.5313, 0.2025], ["O", "4e", 0.273, 0.5694, 0.7773], ["O", "4e", 0.4532, 0.6811, 0.0936]], "relaxed_in": "r²SCAN+U+rVV10 (U = 1.7 eV on Mn)", "starting_structure": "a calculated one from the Alexandria database"}, "values": {"is_altermagnet": false, "largest_spin_moment_within_a_sphere_μB": 4.28, "best_other_order_less_best_altermagnet_meV_per_magnetic_atom": -1.8}, "ground_state": {"method": "r²SCAN+U+rVV10", "program": "dft", "energy_above_hull_meV_per_atom": 9, "magnetic_order": "antiferromagnetic"}, "notes_on_the_results": {"notes": ["It isn't an altermagnet, since a translation takes one spin's atoms to the other's, which makes the two spins' bands the same at every k-point. Of the orders that were searched, the best altermagnet lies 1.8 meV per Mn higher."]}}